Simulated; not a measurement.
{"formula": "Zr2Ga", "space_group": "I4/mcm", "property": "thermal expansion", "method": {"name": "the quasi-harmonic approximation to first order (Grüneisen's relation), by finite displacements in r²SCAN", "program": "The DFT code for the forces and stresses, with our own scripts for the phonons and their sums", "known_error": "In our test of r²SCAN on 24 metals, mostly elements, the mean coefficient near 300 K was typically 10% from the measured one, and nine in ten were within 27%, while along an axis r²SCAN and PBEsol differed by up to 7 × 10⁻⁶/K in seven metals, and by 17 in a layered one."}, "notes": ["The phonons are frozen waves at 3 special wavevectors, in supercells of up to 24 atoms, with the crystal pulled and pushed by up to 0.8%.", "The modes and the stiffness are kept as at 0 K, so above 300 K a real crystal's coefficient usually rises further than these do.", "The full quasi-harmonic approximation, which lets the crystal soften as it swells and here, as a simplification, takes each frequency as a straight line in the strain, is no surer than the first order.", "In our test, a finer set of wavevectors typically moved the Grüneisen parameter of a group of modes by under 0.1, but by up to 0.4, and its mean frequency by up to 6%.", "The listed modes are at the volume of 0 K, and their Grüneisen parameters are for pressure from all sides. A single mode's is less sure than a group's, above all at a low frequency.", "In a metal the axes are much less sure than their mean.", "Left out are defects, melting and other changes of phase, and any anharmonicity beyond the modes' shift with strain.", "A mean coefficient is over the directions, and at one temperature unless a range is named. The bulk moduli are Reuss's bound. Those at 0 and 300 K are the static lattice's at those temperatures' volumes, so they have only the softening that comes from swelling. The modes are grouped by frequency, and their Grüneisen parameters are weighted by heat capacity. Those, the thermal pressures and any compliances are at the volume of 0 K with zero-point motion, and the mean coefficient is the thermal pressure over three times the modulus there.", "Wavevectors q are in the reciprocal axes of the conventional cell."], "caution": "Some of these results are doubtful; see the notes after them.", "values": {"mean_linear_expansion_at_300_K_1e-6_per_K": 9.2, "expansion_by_axis_at_300_K_1e-6_per_K": {"a": 6.3, "b": 6.3, "c": 15.2}, "thermal_pressure_by_axis_at_300_K_MPa_per_K": {"a": 2.8, "b": 2.8, "c": 3.7}, "compliances_at_0_K_per_TPa": {"S11 + S12": 5.98, "S13": -2.76, "S33": 8.18}, "mean_linear_expansion_by_temperature_1e-6_per_K": {"100 K": 6.4, "200 K": 8.6, "300 K": 9.2, "400 K": 9.5, "500 K": 9.7, "700 K": 9.9, "1000 K": 10.2, "1300 K": null}, "mean_linear_expansion_from_300_to_1000_K_1e-6_per_K": 9.8, "fully_quasi_harmonic_expansion_at_300_K_1e-6_per_K": 9.6, "electrons_part_of_expansion_1e-6_per_K": 0.3, "mean_gruneisen_parameter_at_300_K": 1.53, "mean_frequency_by_third_of_the_modes_cm-1": {"lowest": 104, "middle": 143, "highest": 201}, "gruneisen_parameter_by_third_of_the_modes": {"lowest": 1.3, "middle": 1.6, "highest": 1.7}, "part_of_mean_expansion_by_third_of_the_modes_1e-6_per_K": {"lowest": 2.6, "middle": 3.1, "highest": 3.3}, "thermal_pressure_at_300_K_MPa_per_K": 3.0, "zero_point_swelling_percent_of_volume": 0.31, "volume_at_300_K_Å3_per_atom": 20.54, "density_at_300_K_g_per_cm3": 6.8, "static_bulk_modulus_GPa": 111, "bulk_modulus_at_0_K_GPa": 110, "bulk_modulus_at_300_K_GPa": 108, "heat_capacity_at_constant_pressure_at_300_K_J_per_K_mol_atoms": 24.8, "specific_heat_at_300_K_J_per_g_K": 0.295, "electrons_part_of_heat_capacity_J_per_K_mol_atoms": 0.6, "calculated_wavevectors": [{"at": "q = (1/2, 0, 0)", "percent_of_zone": 50.0, "modes_as_cm-1_and_gruneisen_parameter": [[61, 1.4], [82, 1.3], [104, 2.3], [112, 1.2], [112, 1.1], [118, 1.1], [123, 1.3], [127, 2.0], [130, 1.5], [147, 1.4], [156, 2.2], [161, 1.4], [174, 1.37], [181, 1.82], [182, 1.88], [211, 1.67], [216, 1.82], [221, 1.83]]}, {"at": "q = (0, 0, 1/2)", "percent_of_zone": 25.0, "modes_as_cm-1_and_gruneisen_parameter": [[101, 1.1], [101, 1.1], [106, 1.4], [106, 1.4], [124, 1.3], [126, 1.8], [129, 1.5], [129, 1.5], [140, 1.0], [158, 0.8], [159, 2.3], [165, 1.5], [191, 1.57], [198, 1.54], [198, 1.54], [211, 1.95], [211, 1.95], [216, 1.66]]}, {"at": "q = (1/2, 1/2, 1/2)", "percent_of_zone": 25.0, "modes_as_cm-1_and_gruneisen_parameter": [[104, 0.8], [104, 0.8], [106, 1.2], [106, 1.2], [119, 1.3], [119, 1.3], [134, 1.2], [134, 1.2], [144, 1.7], [144, 1.7], [155, 1.9], [155, 1.9], [196, 1.81], [196, 1.81], [203, 1.62], [203, 1.62], [212, 1.82], [212, 1.82]]}]}, "measured": ["Measured: volume 20.39 Å³/atom (diffraction)."], "structure": {"cell": {"a": 6.7, "c": 5.441}, "sites": [["Zr", "8h", 0.154, 0.654, 0], ["Ga", "4a", 0, 0, 0.25]], "relaxed_in": "r²SCAN", "starting_structure": "a measured one from the Crystallography Open Database"}, "ground_state": {"method": "r²SCAN", "program": "dft", "energy_above_hull_meV_per_atom": 0, "magnetic_order": "none"}, "notes_on_the_results": {"notes": ["The wavevectors were chosen by the learned potentials PET-OMAD and PET-MAD, which give 10.8 and 13.2 × 10⁻⁶/K for the mean coefficient at 300 K, on structures that the potentials relaxed and DFT didn't. In our tests such a set typically missed a denser one's mean coefficient by 1%, and one time in ten by 4%, and an axis by three times as much.", "By 1300 K its length along an axis has changed by over 1.7%, beyond which this first-order theory isn't trusted. At face value, and if the crystal stays solid, its mean coefficient is 10.5 × 10⁻⁶/K at 1300 K, which isn't counted as a result.", "No mode at these wavevectors has a negative Grüneisen parameter.", "In DFT the crystal has no imaginary mode at the wavevectors that were calculated for these numbers, near the volume that zero-point motion gives it. The electrons are smeared by 0.25 eV, which can hide an instability that comes from states near the Fermi level. The crystal is stable throughout the zone in the learned potentials PET-OMAD, PET-MAD and PET-OMat, on structures that the potentials relaxed and DFT didn't.", "A separate calculation of its harmonic spectrum, by frozen waves, found no imaginary mode at its own wavevectors.", "The remaining notes are on the crystal's structure and ground state.", "Learned potentials relaxed some other structures of this formula and put them higher, and DFT didn't calculate them, so one may still be lower."]}, "run_times": {"this_property": ["The learned potential PET-OMAD, relaxation, and quasi-harmonic phonons in supercells (6-atom unit cell): 83 s on 4 vCPUs (AMD EPYC).", "The learned potential PET-MAD, relaxation, and quasi-harmonic phonons in supercells (6-atom unit cell): 2.1 min on 4 vCPUs (AMD EPYC).", "The learned potential PET-OMat, relaxation, and quasi-harmonic phonons in supercells (6-atom unit cell): 82 s on 4 vCPUs (AMD EPYC).", "r²SCAN single point, 12 runs (6 atoms, 9×9×9 k-mesh): 8 to 15 s each on 4 vCPUs (AMD EPYC), summing to 1.9 min.", "r²SCAN single point, 28 runs (24 atoms): from 23 s (60 k-points, 532 eV cutoff) to 41 s (4×4×4 k-mesh) on 16 vCPUs (AMD EPYC), summing to 14 min.", "Together these used 4.1 vCPU-hours."]}}